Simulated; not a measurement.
{"formula": "NiRu2Ir3", "space_group": "C2/m", "property": "optical response and colour of a metal", "method": {"name": "r²SCAN", "program": "dft", "known_error": "In our tests on 21 metals, its reflectance near 633 nm missed the measured one by 4 percentage points in the median, but by 19 to 28 in copper, TiN and AuAl₂, and in an earlier test by 38 in VN."}, "notes": ["The spectrum is that of independent particles, without local fields or spin–orbit coupling. The free electrons' damping isn't calculated, but taken as 0.1 eV. The transitions between bands are smeared by 0.1 eV, and their lifetimes, which would smooth peaks and dips, are left out.", "A reflectance is a flat surface's at normal incidence, and the colour is that of its mirror reflection in daylight. They and ε are means over polarisations. The film is free-standing and has that mean ε, and the sunlight is AM1.5G. The sphere is far smaller than the wavelength, and a value for a range is a mean over photon energy.", "The lowest plasmon is taken as the first energy at which ε₁ rises through zero with an ε₂ under 2, or under 5 if that zero is sharp."], "values": {"unscreened_plasma_energy_of_free_electrons_eV": 6.11, "least_unscreened_plasma_energy_over_polarisations_eV": 5.73, "polarisation_of_plasmon_and_onset": "in the direction in which the crystal conducts best", "lowest_plasmon_eV": null, "interband_onset_eV": null, "reflectance_percent": {"450 nm": 73, "550 nm": 76, "633 nm": 78, "650 nm": 78}, "permittivity_at_633_nm": {"ε1": -29, "ε2": 41}, "interband_ε2": {"0.5 eV": 186, "0.75 eV": 146, "1 eV": 118, "1.25 eV": 80, "1.5 eV": 60, "2 eV": 39, "3 eV": 21, "5 eV": 6.1}, "plasmonic_quality_−ε1/ε2_at_633_nm": 0.72, "colour_CIELAB": {"L*": 90, "a*": 0, "b*": 2, "C*": 2}, "sunlight_absorbed_by_an_opaque_piece_percent": 21, "daylight_through_a_10_nm_film_percent": 9, "width_of_hyperbolic_range_eV": 0.0, "absorption_of_a_small_sphere_in_water_um2_per_um3": {"400 to 700 nm": 6.7, "700 to 1350 nm": 1.6}, "mean_interband_ε2_from_800_to_2500_nm": 114}, "structure": {"cell": {"a": 4.631, "b": 7.994, "c": 4.625, "beta": 109.58}, "sites": [["Ni", "2a", 0, 0, 0], ["Ru", "4g", 0, 0.3308, 0], ["Ir", "2d", 0, 0.5, 0.5], ["Ir", "4h", 0, 0.1658, 0.5]], "relaxed_in": "r²SCAN", "starting_structure": "a calculated one from the Alexandria database"}, "ground_state": {"method": "r²SCAN", "program": "dft", "energy_above_hull_meV_per_atom": 52, "magnetic_order": "none"}, "notes_on_the_results": {"notes": ["The free electrons' plasma energy is 6.11 eV (6.7 at 51° from c, 5.8 along b and 5.7 at 31° from a). The plasmon is given for light polarised in the direction in which the crystal conducts best. That polarisation's ε₁ first rises through zero at 8.81 eV, but with an ε₂ of 2.7 that is too damped to count as a plasmon. With such a loss a zero counts only if its width is under a fifth of its energy, and this one's width is 4.64 eV. That polarisation has no plasmon up to 24 eV.", "For light polarised in the direction in which the crystal conducts best, the ε₂ of the transitions between bands is already over 1 at 0.3 eV, the lowest energy that is looked at, so no onset is given.", "The absorption of a small sphere of it in water has no strong, clear peak between 0.5 and 5 eV, but rises to 52 μm² per μm³ by 5 eV. The sphere's plasmon needs ε₁ near −3.5 and a small ε₂."]}, "run_times": {"this_property": ["r²SCAN single point with independent-particle optics (6 atoms, 768 k-points, 109 bands, k·p interpolation between the k-points): 4.3 min on 4 vCPUs (Intel Xeon)."]}}